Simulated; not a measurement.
{"formula": "LaZn3", "space_group": "R-3m", "property": "Bader charges", "method": {"name": "r²SCAN, with Bader's analysis of the density", "program": "our DFT code", "known_error": "In our tests on over 100 crystals, our DFT code's and VASP's mean charges of an element differed by 0.01 e in the median, and by about 0.3 e at most, in perchlorates, where our DFT code's match a calculation with all the electrons."}, "notes": ["Sites are numbered by element in the order of the structure's list, and are given only where an element's atoms differ by 0.05 e or more.", "A Bader charge is not an oxidation state: in a salt it's usually smaller, and in an alloy it also counts how the atoms share the space.", "Our own script averages the atoms' charges, and gives any maximum of the density on a bond between two like atoms of a non-metal or metalloid to those atoms.", "Electrons between the atoms, as in an electride, count as an atom's unless the density has a maximum there."], "caution": "The crystal's structure or ground state is in some doubt; see the notes after the results.", "values": {"mean_charges_e": {"La": 1.21, "Zn": -0.4}, "charges_of_unlike_sites_e": {"La1": 1.38, "La2": 1.13, "Zn1": -0.56, "Zn2": -0.26, "Zn3": -0.43}, "mean_basin_volumes_Å3": {"La": 23.2, "Zn": 18.2}}, "structure": {"cell": {"a": 5.519, "c": 26.508}, "sites": [["La", "3a", 0, 0, 0], ["La", "6c", 0, 0, 0.1455], ["Zn", "3b", 0, 0, 0.5], ["Zn", "6c", 0, 0, 0.3351], ["Zn", "18h", 0.1654, 0.8346, 0.2537]], "relaxed_in": "r²SCAN", "starting_structure": "a calculated one from the Alexandria database"}, "ground_state": {"method": "r²SCAN", "program": "our DFT code", "energy_above_hull_meV_per_atom": 51, "magnetic_order": "none"}, "notes_on_the_results": {"notes": ["The remaining notes are on the crystal's structure and ground state.", "Another structure of this formula, one built by analogy with a form of PrZn₃, in space group Cmcm, lies 30 meV per atom below the crystal."]}, "run_times": {"this_property": ["Our DFT code, r²SCAN single point with Bader charges (12 atoms, 500 k-points): 70 s on 4 vCPUs (Intel Xeon)."]}}